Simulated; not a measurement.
{"property": "binding energies and charge levels of a defect pair", "host": "wurtzite ZnO", "formula": "ZnO", "space_group": "P6_3mc", "defect": "Na on a site of Zn next to Na on a site of Zn", "symbol": "Na_Zn–Na_Zn", "method": "The defects' values and the gaps are calculated by DFT, and not measured. The main ones are the hybrid HSE06's, with PBE0's and r²SCAN's beside them where those were obtained. The program is the DFT code, a plane-wave PAW code, at 420 eV, with one mean-value k-point in each supercell. In every functional the cell is held at r²SCAN's lattice, and the host's sites and the distances between them are r²SCAN's. At each charge r²SCAN relaxed many starts in the small cell (sites, bonds made or broken, spins and random moves), and the best of those in the main cell. HSE06 then relaxed the best few at the charges that might be stable, with further starts where a carrier might settle on one atom. PBE0, whose gap is wider, relaxed HSE06's lowest states again. Charged cells have Kumagai and Oba's correction (Phys. Rev. B 89, 195205), by our own code, with the static permittivity. Band edges are the perfect crystal's in the same functional, a hybrid's from a coarse mesh plus r²SCAN's change to a fine one, and they aren't shifted to the measured gap. As a check of the size, r²SCAN's lowest structures were relaxed again in the large cell. There is no spin–orbit coupling, dispersion term or vibrational energy. Each run's spin is collinear and fixed. Open shells with no net spin were tried only on dangling bonds in a covalent crystal, or where some moments had turned over by themselves. Holes on separate anions were mostly tried only with parallel spins, so their net spin is undecided.", "known_error": "Against 60 measured levels of pairs, most of them in Si and none a deep one in an oxide, this method's HSE06 missed by 0.09 eV on average and by at most 0.42, so close levels or spins may be in the wrong order, and 14 of the 60 came out metastable or at or beyond a band's edge. Against 18 measured binding energies HSE06 missed by 0.21 eV on average and by at most 0.74, nearly always binding too strongly. Other functionals' values weren't checked against measurements. Levels in wide-gap oxides and nitrides are probably less sure, since they move with the share of exact exchange. The large cell moved about 95% of r²SCAN's levels and bindings by 0.09 eV or less, though it tends to move a layered host's further. Searching 61 defects again, with three times the random moves, found a lower state in HSE06 for 5 of them, by 0.2 to 0.5 eV, and at 7 of 183 stable charges.", "definitions": "The two parts are nearest neighbours of their kinds of site, and an interstitial lies beside its partner or on an atom beside it. A binding energy is the separate parts' energy less the pair's, so it's positive where they attract. At a fixed charge the parts share it in the cheapest way that their counted states allow, which may leave a hole (h⁺) or an electron (e⁻) to the crystal. At a given Fermi level each has its own stable charge, and electrons come and go at that level. A neutral defect is the lowest of its neutral state and its charged ones with their carriers given to the crystal, at the band's edge or self-trapped. Each charge has the lowest sites, shape and spin that were found for it, so a level may join states on unlike sites. Levels are thermodynamic. Stable charges, structures and unlabelled values are HSE06's. A level at or just beyond an edge is of a localised state, and may lie inside the real gap, above all where HSE06's is too narrow. Another functional's values are for the same charges, from its own valence band, and may lie outside its own gap. They're left out where no such state was obtained in it, or its lowest isn't counted. A state isn't counted if a carrier has over 30% of its weight spread on the far half of the atoms, so shallow, hydrogen-like levels are missing, and such a donor or acceptor shows as charged across the gap. Nor is one in which the host breaks down at an extreme charge, by joining its anions with more holes than the parts bring or by further atoms leaving their sites, though most that have a milder charge's shape do count, as do most pairs with v_O at +2. Such states weren't searched in full. A state's energy is its cell's less the perfect cell's, with its electrons exchanged at the valence band's top and no reservoir for its atoms. Its nearest atoms are in Å from its middle. An atom's moment is the spin in its share of the cell, which can be a neighbour's dangling bond's. A small v is a vacancy.", "notes_with_values_in_HSE06_unless_they_name_another_method": ["Some of these results are doubtful; see the notes after them."], "band_gap_eV": {"HSE06": 2.53, "PBE0": 3.21, "r2SCAN": 1.24}, "binding_energies": {"at_fixed_charge": [{"reaction": "Na_Zn(-1) + Na_Zn(-1) + h⁺ → Na_Zn–Na_Zn(-1)", "binding_eV": {"HSE06": 0.47}}, {"reaction": "Na_Zn(-1) + Na_Zn(-1) → Na_Zn–Na_Zn(-2)", "binding_eV": {"HSE06": -0.57, "PBE0": -0.57, "r2SCAN": -0.54, "r2SCAN_in_the_large_cell": -0.54}}], "by_fermi_level_in_HSE06": [{"fermi_level": "the valence band's top", "reaction": "Na_Zn(-1) + Na_Zn(-1) → Na_Zn–Na_Zn(-1) + e⁻", "binding_eV": {"HSE06": 0.47}}, {"fermi_level": "mid-gap", "reaction": "Na_Zn(-1) + Na_Zn(-1) → Na_Zn–Na_Zn(-2)", "binding_eV": {"HSE06": -0.57}}, {"fermi_level": "the conduction band's bottom", "reaction": "Na_Zn(-1) + Na_Zn(-1) → Na_Zn–Na_Zn(-2)", "binding_eV": {"HSE06": -0.57}}], "between_neutral_defects_in_HSE06": {"binding_eV": {"HSE06": 0.47}, "with_their_carriers_in_the_crystal": ["Na_Zn–Na_Zn(-1)", "Na_Zn(-1)"]}, "further_apart_in_r2SCAN": {"charge": -2, "about": "Some pairings beyond nearest neighbours, on the nearest pair's kinds of site, each relaxed once at its spin, with no search. A negative energy means that it's bound more strongly.", "pairings": [{"sites_apart_Å": 4.56, "energy_above_the_nearest_pair_eV": {"r2SCAN": -0.26}}, {"sites_apart_Å": 4.56, "energy_above_the_nearest_pair_eV": {"r2SCAN": -0.24}}, {"sites_apart_Å": 4.56, "energy_above_the_nearest_pair_eV": {"r2SCAN": -0.23}}, {"sites_apart_Å": 4.56, "energy_above_the_nearest_pair_eV": {"r2SCAN": -0.22}}]}}, "stable_charges_in_HSE06": [-1, -2], "charge_transition_levels": [{"transition": "(-1/-2)", "above_valence_band_eV": {"HSE06": 1.04, "PBE0": 1.41, "r2SCAN": 0.47, "r2SCAN_in_the_large_cell": 0.45}, "below_conduction_band_in_HSE06_eV": 1.5}], "parts_alone": {"Na_Zn": {"stable_charges_in_HSE06": [-1], "charge_transition_levels": []}}, "states": [{"method": "HSE06", "charge": 0, "stable_for_fermi_levels_eV": null, "net_spin_μB": 0, "structure": "One Na lies on a 4-fold site of Zn, with 4 O at 2.16 to 2.21 Å. One Na lies on a 4-fold site of Zn, with 4 O at 2.18 to 2.19 Å. Those two atoms are 3.22 Å apart.", "energy_eV": {"HSE06": 3670.413}, "of_which_Kumagai_Oba_correction_eV": 0}, {"method": "HSE06", "charge": -1, "stable_for_fermi_levels_eV": [0.0, 1.04], "net_spin_μB": 1, "structure": "One Na lies on a 4-fold site of Zn, with 4 O at 2.15 to 2.25 Å. One Na lies on a 4-fold site of Zn, with 4 O at 2.14 to 2.27 Å. Those two atoms are 3.22 Å apart. Its largest moments, in μB, are 0.87 on O.", "energy_eV": {"HSE06": 3670.171}, "of_which_Kumagai_Oba_correction_eV": 0.248, "nearest_atoms": ["Na 0.00 -0.95 1.30", "Na 0.00 0.95 -1.30", "O 0.00 -1.11 -1.89", "O 1.82 -1.91 0.68", "O -1.82 -1.91 0.68", "O -1.77 2.04 -1.87", "O 1.77 2.04 -1.87", "O 0.00 -0.83 3.49", "O 0.00 1.27 0.95"]}, {"method": "HSE06", "charge": -2, "stable_for_fermi_levels_eV": [1.04, 2.53], "net_spin_μB": 0, "structure": "One Na lies on a 4-fold site of Zn, with 4 O at 2.13 to 2.22 Å. One Na lies on a 4-fold site of Zn, with 4 O at 2.16 to 2.19 Å. Those two atoms are 3.21 Å apart.", "energy_eV": {"HSE06": 3671.207}, "of_which_Kumagai_Oba_correction_eV": 0.879, "nearest_atoms": ["Na 0.00 -0.95 1.29", "Na 0.00 0.95 -1.29", "O 0.00 1.14 0.86", "O 1.81 -1.96 0.60", "O -1.81 -1.96 0.60", "O 1.79 2.00 -2.00", "O -1.79 2.00 -2.00", "O 0.00 -1.12 -2.00", "O 0.00 -0.92 3.51"], "next_state_found": {"method": "HSE06", "higher_by_eV": {"HSE06": 0.05}, "net_spin_μB": 0, "structure": "One Na lies on a 4-fold site of Zn, with 4 O at 2.13 to 2.20 Å. One Na lies on a 4-fold site of Zn, with 4 O at 2.13 to 2.20 Å. Those two atoms are 3.27 Å apart."}}], "search": {"charges_tried": [-4, -3, -2, -1, 0, 1], "r2SCAN_relaxations_in_the_small_cell": 264, "r2SCAN_relaxations_in_the_main_cell": 10, "HSE06_relaxations": 15}, "host_crystal": {"lattice": "relaxed in r²SCAN", "primitive_cell_Å": ["3.2351 0.0000 0.0000", "-1.6176 2.8017 0.0000", "0.0000 0.0000 5.2112"], "atoms_Å": ["Zn 0.0000 1.8678 5.2096", "Zn 1.6176 0.9339 2.6040", "O 0.0000 1.8678 1.9767", "O 1.6176 0.9339 4.5823"], "static_permittivity_in_r2SCAN_xx_yy_zz": [8.8, 8.8, 9.7], "supercells": {"small": {"atoms": 72, "nearest_image_Å": 10}, "main": {"atoms": 140, "nearest_image_Å": 12.4, "matrix": [[2, 4, -1], [1, -3, -1], [-4, -3, -1]], "k_point": [0.23, -0.23, 0.25]}, "large": {"atoms": 280, "nearest_image_Å": 16}}}, "notes_on_the_results": {"notes_with_values_in_HSE06_unless_they_name_another_method": ["Na_Zn–Na_Zn(0) has a state whose carrier is too diffuse for this cell (31% of it is on the far half of the atoms), which isn't counted. As the cell gives it, it would be stable by up to 0.20 eV, so a level near that band may be missing.", "Na_Zn(+1) has a state whose carrier is too diffuse for this cell (37% of it is on the far half of the atoms), which isn't counted. As the cell gives it, it would be stable by up to 0.08 eV, so a level near that band may be missing.", "Na_Zn(0) has a state whose carrier is too diffuse for this cell (36% of it is on the far half of the atoms), which isn't counted. As the cell gives it, it would be stable by up to 0.20 eV, so a level near that band may be missing.", "HSE06 localised no hole on Na_Zn, so a deep level is probably missing. Published DFT with a correction for holes (Lany and Zunger, 2009, arXiv:0905.0018) puts the hole on one O, and (0/-1) at 0.79 eV above the valence band. If so, bindings between neutral defects or at a Fermi level under that one may be off by up to that much."]}, "run_times": ["search of many r²SCAN relaxations, four at a time, in the small cell, 7 runs (72 atoms): 434 to 1,641 s each on 16 vCPUs (AMD EPYC, Intel Xeon).", "r²SCAN relaxation, in the main cell, 15 runs: 40 to 149 s each on 8 vCPUs (AMD EPYC).", "HSE06 band edges, in the primitive cell (4 atoms): 8 s on 32 vCPUs (AMD EPYC).", "r²SCAN band edges, in the primitive cell, 2 runs (4 atoms): 5 to 10 s each on 32 vCPUs (AMD EPYC).", "HSE06 relaxation, in the main cell, 16 runs: 5 to 36 s each on one H100.", "r²SCAN relaxation, in the large cell: 57 s on 32 vCPUs (AMD EPYC).", "r²SCAN relaxation, in the large cell, 3 runs: 5 to 8 s each on one H100.", "PBE0 relaxation, in the main cell, 4 runs: 5 to 12 s each on one H100.", "PBE0 band edges, in the primitive cell (4 atoms): 7 s on 32 vCPUs (AMD EPYC)."]}